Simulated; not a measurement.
{"formula": "AgCrF6", "space_group": "P-1", "property": "effective masses", "method": {"name": "r²SCAN+U without spin–orbit coupling or phonons, as the bare bands' conductivity masses, averaged over each edge's carriers at 300 K", "program": "The DFT code and BoltzTraP2 26.3.1"}, "notes": ["A carrier's mass is the harmonic mean over directions.", "The distance to the next band is the least at one k-point, among the states within 0.1 eV of the edge.", "A density-of-states mass is that of one band with both spins which would hold as many carriers.", "The moments are held in their order, which a real crystal may have lost at 300 K. Another order, even of nearly the same energy, can halve or double a heavy mass.", "These masses can depend strongly on the U, and with the same U two codes differed by a quarter in one of our tests. Real carriers in such a crystal may hop as small polarons, which are left out.", "Coordinates of k are in the reciprocal axes of the conventional cell.", "The remaining notes are on the crystal's structure and ground state.", "r²SCAN+U can choose the wrong magnetic order, or give one to a crystal that really has none.", "With a U, an order of the d orbitals can distort a crystal far more than it really does."], "caution": "Some of these results are doubtful; see the notes after them.", "values": {"electron_mass_mₑ": 5.8, "electron_masses_by_direction_mₑ": {"at 6° from [10−1]": 2.8, "at 22° from the normal to the ac plane": 8.2, "along [1−11]": 24}, "electron_density_of_states_mass_mₑ": 7.4, "effective_density_of_conduction_states_at_300_K_per_cm3": 5.1e+20, "conduction_bottom_at": "near k = (0.18, 0.18, 0.27)", "distance_to_the_next_conduction_band_of_its_spin_eV": 0.25, "distance_to_the_conduction_bottom_of_the_other_spin_eV": 1.8, "hole_mass_mₑ": 5.9, "hole_masses_by_direction_mₑ": {"at 5° from the normal to the ac plane": 4.3, "at 6° from a": 6.5, "at 5° from c": 8.6}, "hole_density_of_states_mass_mₑ": 5.6, "effective_density_of_valence_states_at_300_K_per_cm3": 3.3e+20, "valence_top_at": "near k = (−0.6, 0.05, 0.34)", "distance_to_the_next_valence_band_of_its_spin_eV": 0.18, "distance_to_the_valence_top_of_the_other_spin_eV": 0.4}, "structure": {"cell": {"a": 4.902, "b": 5.03, "c": 5.399, "alpha": 113.91, "beta": 91.47, "gamma": 118.26}, "sites": [["Ag", "1a", 0, 0, 0], ["Cr", "1f", 0.5, 0, 0.5], ["F", "2i", 0.1423, 0.5944, 0.287], ["F", "2i", 0.2708, 0.1432, 0.7192], ["F", "2i", 0.4288, 0.1643, 0.2654]], "relaxed_in": "r²SCAN+U (U = 1 eV on Cr)", "starting_structure": "a guess, made by putting other elements into a structure that a learned potential had relaxed, and scaling its cell"}, "ground_state": {"method": "r²SCAN+U", "program": "dft", "energy_above_hull_meV_per_atom": 0, "magnetic_order": "ferrimagnetic"}, "notes_on_the_results": {"notes": ["HSE06 puts the conduction bottom at zone-boundary point k = (0, 0.5, 0), so the electrons' masses may differ from these.", "The gap of these bands, 0.71 eV, is well under HSE06's, 2.46, but HSE06 can overstate the gaps of such compounds, so either may be the nearer.", "The remaining notes are on the crystal's structure and ground state.", "The crystal's relaxation began in space group R-3 with 8 atoms in the primitive cell, and didn't keep that symmetry.", "The crystal has moments on Ag, which has no U, and in our tests on such compounds the gap in r²SCAN+U was typically a third of HSE06's."], "on_the_method": {"known_error": "We have no test on magnets or on bands as narrow as its electrons' and holes', whose masses depend strongly on the functional and the U, and whose real carriers often hop as small polarons."}}, "run_times": {"this_property": ["r²SCAN+U single point with band energies, 6 runs (8 atoms, 432 k-points, spin-polarised): from 15 s (bands at 28 k-points) to 26 s (bands at 320 k-points) on 16 vCPUs (AMD EPYC), summing to 1.9 min.", "BoltzTraP2, band interpolation and Boltzmann transport (8 atoms, 6 bands, 571 irreducible k-points): 29 s on 4 vCPUs (AMD EPYC).", "Together these used 33 vCPU-minutes."]}}